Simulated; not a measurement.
{"series": "Responses to fields and strains: Hf0.5Zr0.5O2 with 2 X on cation sites and 2 anion vacancies, in a cell of 32 formula units, as a (001) film at +2% strain", "what_changes": "the element X", "about": "These values are gathered from the members' own records, and the series may have further members that aren't given here. A pair of members is compared in the methods that have both. The methods disagree on it if two put it in opposite orders, each by more than any stated margin, and it's otherwise too close to tell if one is within that margin. Signs are counted likewise. A percentage is null where the mean size is within the margin. Agreement between methods doesn't show that they're right.", "quantities": [{"quantity": "the polar phase's static permittivity normal to the film", "methods_and_checks": ["DFT, for one domain at 0 K, from structures that the learned potential PET-MAD proposed. Each functional has its own relaxations. Against measurements, the static permittivity of stress-free cells in r²SCAN+rVV10 had errors of −31 to +145% (8 values) in HfO2 and its alloys and −11 to +27% (6 values) in ZrO2 and its alloys."], "members": [{"member": "Sr", "r²SCAN+rVV10": 27.3, "r²SCAN": 28.7, "PBEsol": 28.3, "LDA": 26.1}, {"member": "Mg", "r²SCAN+rVV10": 27.0, "r²SCAN": 28.1, "PBEsol": 27.8, "LDA": 25.9}, {"member": "Ca", "r²SCAN+rVV10": 26.6, "r²SCAN": 27.7, "PBEsol": 27.6, "LDA": 25.6}, {"member": "Ba", "r²SCAN+rVV10": 28.3, "r²SCAN": 30.6, "PBEsol": 29.9, "LDA": 26.9}], "agreement": {"margin": 0.3, "all methods": {"on_each_member's_sign": {"agree": 4, "disagree": 0}, "on_each_pair's_order": {"agree": 4, "disagree": 0, "too_close_to_tell": 2}}, "r²SCAN against r²SCAN+rVV10": {"on_each_member's_sign": {"agree": 4, "disagree": 0}, "on_each_pair's_order": {"agree": 5, "disagree": 0, "too_close_to_tell": 1}, "mean_difference": 1.47, "mean_absolute_difference_as_percent_of_the_mean_size": 5.4, "mean_absolute_difference_in_changes_between_members_as_percent_of_their_mean_size": 72.2}, "PBEsol against r²SCAN+rVV10": {"on_each_member's_sign": {"agree": 4, "disagree": 0}, "on_each_pair's_order": {"agree": 4, "disagree": 0, "too_close_to_tell": 2}, "mean_difference": 1.1, "mean_absolute_difference_as_percent_of_the_mean_size": 4.0, "mean_absolute_difference_in_changes_between_members_as_percent_of_their_mean_size": 44.4}, "LDA against r²SCAN+rVV10": {"on_each_member's_sign": {"agree": 4, "disagree": 0}, "on_each_pair's_order": {"agree": 4, "disagree": 0, "too_close_to_tell": 2}, "mean_difference": -1.18, "mean_absolute_difference_as_percent_of_the_mean_size": 4.3, "mean_absolute_difference_in_changes_between_members_as_percent_of_their_mean_size": 24.1}}}, {"quantity": "the polar phase's e33, in C/m²", "methods_and_checks": ["DFT, for one domain at 0 K, from structures that the learned potential PET-MAD proposed. Each functional has its own relaxations. Signs are for an axis along the polarisation, as counted from the fluorite structure. This quantity wasn't checked against measurements in HfO2 or ZrO2."], "members": [{"member": "Sr", "r²SCAN": -1.97, "PBEsol": -1.89, "LDA": -2.0}, {"member": "Mg", "r²SCAN": -1.39, "PBEsol": -1.38, "LDA": -1.45}, {"member": "Ca", "r²SCAN": -1.67, "PBEsol": -1.68, "LDA": -1.78}, {"member": "Ba", "r²SCAN": -2.19, "PBEsol": -2.19, "LDA": -2.2}]}, {"quantity": "the polar phase's d33 with its plane clamped, in pm/V", "methods_and_checks": ["DFT, for one domain at 0 K, from structures that the learned potential PET-MAD proposed. Each functional has its own relaxations. Signs are for an axis along the polarisation, as counted from the fluorite structure. This quantity wasn't checked against measurements in HfO2 or ZrO2."], "members": [{"member": "Sr", "r²SCAN": -6.31, "PBEsol": -6.2}, {"member": "Mg", "r²SCAN": -3.91, "PBEsol": -4.02, "LDA": -4.05}, {"member": "Ca", "r²SCAN": -4.91, "PBEsol": -5.12, "LDA": -5.25}, {"member": "Ba", "r²SCAN": -7.7, "PBEsol": -7.97, "LDA": -7.4}]}, {"quantity": "the tetragonal phase's static permittivity normal to the film, with its fourfold axis in the film's plane", "methods_and_checks": ["DFT, for one domain at 0 K, from structures that the learned potential PET-MAD proposed. Each functional has its own relaxations. Against measurements, the static permittivity of stress-free cells in r²SCAN+rVV10 had errors of −31 to +145% (8 values) in HfO2 and its alloys and −11 to +27% (6 values) in ZrO2 and its alloys."], "members": [{"member": "Sr", "note": "In every method the tetragonal cell has distorted with the cell's own period, and only 27% of the Hf and Zr that could have eight bonds keep them. That can halve its permittivity.", "r²SCAN+rVV10": 35.6, "r²SCAN": 38.4, "PBEsol": 38.5, "LDA": 33.7}, {"member": "Mg", "note": "In every method the tetragonal cell has distorted with the cell's own period, and only 44 to 49% of the Hf and Zr that could have eight bonds keep them. That can halve its permittivity.", "r²SCAN+rVV10": 40.9, "LDA": 35.3}, {"member": "Ca", "note": "In every method the tetragonal cell has distorted with the cell's own period, and only 27 to 40% of the Hf and Zr that could have eight bonds keep them. That can halve its permittivity.", "r²SCAN+rVV10": 39.7, "r²SCAN": 43.2, "PBEsol": 41.4, "LDA": 37.4}, {"member": "Ba", "note": "In every method the tetragonal cell has distorted with the cell's own period, and only 27% of the Hf and Zr that could have eight bonds keep them. That can halve its permittivity.", "r²SCAN+rVV10": 34.2, "r²SCAN": 36.9, "PBEsol": 36.7, "LDA": 32.0}], "agreement": {"margin": 0.4, "all methods": {"on_each_member's_sign": {"agree": 4, "disagree": 0}, "on_each_pair's_order": {"agree": 5, "disagree": 1}}, "LDA against r²SCAN+rVV10": {"on_each_member's_sign": {"agree": 4, "disagree": 0}, "on_each_pair's_order": {"agree": 5, "disagree": 1}, "mean_difference": -3.0, "mean_absolute_difference_as_percent_of_the_mean_size": 8.0, "mean_absolute_difference_in_changes_between_members_as_percent_of_their_mean_size": 46.3}, "r²SCAN against r²SCAN+rVV10": {"on_each_member's_sign": {"agree": 3, "disagree": 0}, "on_each_pair's_order": {"agree": 3, "disagree": 0}, "mean_difference": 3.0, "mean_absolute_difference_as_percent_of_the_mean_size": 8.2, "mean_absolute_difference_in_changes_between_members_as_percent_of_their_mean_size": 14.5}, "PBEsol against r²SCAN+rVV10": {"on_each_member's_sign": {"agree": 3, "disagree": 0}, "on_each_pair's_order": {"agree": 3, "disagree": 0}, "mean_difference": 2.37, "mean_absolute_difference_as_percent_of_the_mean_size": 6.5, "mean_absolute_difference_in_changes_between_members_as_percent_of_their_mean_size": 21.8}}}, {"quantity": "the monoclinic phase's static permittivity normal to the film, with its long axis (when stress-free) in the film's plane and its twofold axis in the film's plane", "methods_and_checks": ["DFT, for one domain at 0 K, from structures that the learned potential PET-MAD proposed. Each functional has its own relaxations. Against measurements, the static permittivity of stress-free cells in r²SCAN+rVV10 had errors of −31 to +145% (8 values) in HfO2 and its alloys and −11 to +27% (6 values) in ZrO2 and its alloys."], "members": [{"member": "Sr", "r²SCAN+rVV10": 20.6, "r²SCAN": 21.1, "PBEsol": 21.7, "LDA": 20.5}, {"member": "Mg", "r²SCAN+rVV10": 19.3, "r²SCAN": 19.7, "PBEsol": 20.3, "LDA": 19.3}, {"member": "Ca", "r²SCAN+rVV10": 20.0, "r²SCAN": 20.4, "PBEsol": 21.0, "LDA": 19.9}, {"member": "Ba", "r²SCAN+rVV10": 20.6, "r²SCAN": 21.1, "PBEsol": 21.8, "LDA": 20.6}], "agreement": {"margin": 0.2, "all methods": {"on_each_member's_sign": {"agree": 4, "disagree": 0}, "on_each_pair's_order": {"agree": 5, "disagree": 0, "too_close_to_tell": 1}}, "r²SCAN against r²SCAN+rVV10": {"on_each_member's_sign": {"agree": 4, "disagree": 0}, "on_each_pair's_order": {"agree": 5, "disagree": 0, "too_close_to_tell": 1}, "mean_difference": 0.45, "mean_absolute_difference_as_percent_of_the_mean_size": 2.2, "mean_absolute_difference_in_changes_between_members_as_percent_of_their_mean_size": 8.9}, "PBEsol against r²SCAN+rVV10": {"on_each_member's_sign": {"agree": 4, "disagree": 0}, "on_each_pair's_order": {"agree": 5, "disagree": 0, "too_close_to_tell": 1}, "mean_difference": 1.07, "mean_absolute_difference_as_percent_of_the_mean_size": 5.3, "mean_absolute_difference_in_changes_between_members_as_percent_of_their_mean_size": 15.6}, "LDA against r²SCAN+rVV10": {"on_each_member's_sign": {"agree": 4, "disagree": 0}, "on_each_pair's_order": {"agree": 5, "disagree": 0, "too_close_to_tell": 1}, "mean_difference": -0.05, "mean_absolute_difference_as_percent_of_the_mean_size": 0.2, "mean_absolute_difference_in_changes_between_members_as_percent_of_their_mean_size": 8.9}}}]}